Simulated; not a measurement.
{"property": "core-level binding energies and their shifts (XPS)", "surface": "bare C54-TiSi₂(001)", "species": "PCl3 (phosphorus trichloride), after a reaction on the surface. It is split into P (bonded to the surface's Si and Ti) and 3 × Cl (bonded to the surface's Ti). Within the adsorbate 3 P–Cl bonds opened. Within the slab 1 Si–Si bond opened.", "structure_from": "r²SCAN+rVV10 in our DFT code relaxed it, after a search with a learned potential. That search was for the whole adsorbate and met this product on the way, so other products may lie lower, and the barrier to it wasn't calculated. In that functional it lies at -7.56 eV from the clean slab and the free adsorbate.", "series": ["Core levels of the products of the adsorption of the compounds MCl3 on bare C54-TiSi₂(001), changing the central atom M", "Core levels of the products of the adsorption of PCl3 on bare silicides and aluminides, changing the compound"], "slab": "The slab was cut from the bulk crystal, with 4 atomic layers. The lowest 2 are held at the bulk's places. Here its cell has 32 Ti, 64 Si, P and 3 Cl in all, on 1.57 nm², which makes 0.64 of the added species per nm². This four-layer slab takes a slight (2×1) distortion, which is calculated and not a measured one. The clean face is metastable, as a rearranged form of a slab of 96 atoms lies about 1.1 eV lower in r²SCAN+rVV10.", "definition": "A binding energy is the energy that takes one electron out of that atom's core shell, with the other electrons relaxed and the nuclei held, as in the main line of an X-ray photoelectron spectrum (XPS). It counts from the Fermi level. For a shift from a gas, the clean face's work function is added. A shift is this line less the other, so that a positive one is a higher binding energy. Its initial-state part is the change in the depth of the shell's Kohn–Sham level without a hole, and its final-state part is the rest, which is negative where the hole is better screened. Satellites, multiplets and vibrations are left out.", "method": "Plane-wave PAW DFT in VASP 6.6.1, in r²SCAN, RPBE and PBEsol, all on that one structure, with a cutoff of 450 eV, real-space projectors, Gaussian smearing of 0.15 eV, a Γ-centred 3×3 mesh, and the Coulomb kernel cut off across the vacuum. The PAW files are Ti_sv, Si_GW, P_GW and Cl_GW. Each energy is the difference of two self-consistent total energies, with and without the hole (ΔSCF). The hole is spherical and has no spin, and the rest of the core is frozen. The runs have no spin. The electron goes to the Fermi level. Our own classical correction, for a charge and its mirror image with the calculated dipole, takes out the repulsion of the hole's periodic images. Charges are Bader's, from critic2, and count the hole's own. They're only a rough guide to a shift, since a hole makes its atom's basin swell, and the border between two atoms of one element moves easily. So a species' gain of Bader electrons overstates what the hole draws from the slab, most of all where its atom is bonded to the surface. A bond here is a distance within about 0.4 Å of the sum of two covalent radii.", "scale": "The calculation gives only differences, so each functional is made to match one measured line of each element, which no shift depends on: P 2p3/2 at 137.04 eV in PH3 gas (our estimate from the 136.87 eV of Perry et al., 1974, on a later calibration); Cl 2p3/2 at 207.39 eV in HCl gas (as given by Beach, 1985); Ti 2p3/2 at 453.8 eV from the Fermi level in titanium (as given by the X-Ray Data Booklet); Si 2p3/2 at 107.1 eV in SiH4 gas (our estimate from the 107.3 eV that Ozaki et al., 2016 give for Si 2p, which we take for the doublet's centre).", "known_errors": "Our lab check was on faces of metals, clean and with atoms or small molecules. r²SCAN missed 19 measured shifts of the substrate's own top atoms by 0.07 eV on average, or 20% of their mean size (RPBE by 0.06 eV and PBEsol by 0.06 eV), and by 0.1 at most, and had the right sign in 15 of the 15 of 0.2 eV or more. It missed 34 binding energies by 0.20 eV on average, or 0.05% (RPBE by 0.26 eV and PBEsol by 0.27 eV), and by 0.7 at most. In a change of those from one species or surface to another it missed by 0.29 eV, or 23% of the changes' mean size. That met our own marks. It had no case like this one, with such a species on this sort of substrate, so these values' errors may be larger. The scale of Ti is set in a metallic crystal, and carries over to other materials less well. On such scales r²SCAN's binding energies of gases were off from measurements by -0.1 to +0.1 eV for Sn, -1.2 to -0.3 eV for Ti, -1.1 to -0.3 eV for Cr, +0.3 to +0.4 eV for Fe and +0.2 to +0.9 eV for Co (at most 0.3%), and no other element was tested. A distance between such a line and another element's has that error too, and shifts between like compounds should be surer. On the molecules by which we chose the PAW files, r²SCAN's shifts differed on average from those of all-electron PySCF, whose whole core relaxes, by 0.25 eV for P (7%; 6 molecules; 0.10 eV in the final-state part alone), 0.09 eV for Cl (3%; 7 molecules; 0.03 eV in the final-state part alone), 0.09 eV for Ti (3%; 3 molecules; 0.10 eV in the final-state part alone) and 0.18 eV for Si (7%; 6 molecules; 0.11 eV in the final-state part alone). In tests on Al, Cu or Ru, a line moved by 0.02 eV on average and 0.07 at most with the holes twice as far apart, at the same coverage (6 holes, in PBEsol); by 0.01 eV on average and 0.02 at most with a finer k-mesh (6 holes, in PBEsol); by 0.04 eV on average and 0.14 at most with a cutoff of 600 eV and exact projectors (6 holes, in r²SCAN). At the top of a tall species the holes' distance moved one by 0.11 eV. No thicker slab of a metal was tested. No shift of a surface species from a free molecule was checked against measurements, and such a one also has the error of the face's vacuum level. The lines are for this coverage, and include the field of the species in the other cells. In three PBEsol tests outside metals, a quarter of the coverage moved a line by 0.14 to 0.37 eV, or 14 to 27% of the species' change to the vacuum level. A line also depends on its structure: bonds 0.02 Å shorter moved one molecule's Hf 4f by 0.22 eV.", "substrate": {"about": "Its own lines are of a hole in a supercell of 108 atoms of the bulk crystal, at the slab's calculated lattice. The scales' crystals have lattices of their own, so even a pure metal's line can differ a little from the one that sets its scale.", "binding_energy_eV": {"Ti 2p3/2": {"r²SCAN": 453.35, "RPBE": 453.39, "PBEsol": 453.36}, "Si 2p3/2": {"r²SCAN": 98.97, "RPBE": 99.08, "PBEsol": 99.16}}, "clean_face's_work_function_eV": {"r²SCAN": 3.76, "RPBE": 3.66, "PBEsol": 3.84}, "work_function_with_the_species_in_r²SCAN_eV": 4.83}, "lines": [{"line": "P 2p3/2", "atom": "P1", "which_is": "P, bonded to 2 Si and 2 Ti of the surface", "atoms_like_it_with_itself": 1, "bond_lengths_ang": {"surface Si": [2.22, 2.22], "surface Ti": [2.63, 2.88]}, "height_over_the_clean_face's_outermost_heavy_atom_ang": 1.5, "binding_energy_eV": {"r²SCAN": 128.42, "RPBE": 128.49, "PBEsol": 128.61}, "shifts": [{"from": "free PCl3's P bonded to 3 Cl", "eV": {"r²SCAN": -7.68, "RPBE": -7.48, "PBEsol": -7.27}, "initial-state_part_in_r²SCAN_eV": -4.19, "final-state_part_in_r²SCAN_eV": -3.49}], "in_r²SCAN": {"bader_charge_without_and_with_the_hole_e": [-1.37, -1.31], "species'_gain_of_bader_electrons_with_the_hole": 0.95, "correction_for_the_hole's_images_already_included_eV": 0.0}}, {"line": "Cl 2p3/2", "atom": "Cl2", "which_is": "Cl, bonded to Ti of the surface", "atoms_like_it_with_itself": 3, "bond_lengths_ang": {"surface Ti": [2.33]}, "height_over_the_clean_face's_outermost_heavy_atom_ang": 2.2, "binding_energy_eV": {"r²SCAN": 197.82, "RPBE": 197.87, "PBEsol": 197.94}, "shifts": [{"from": "free PCl3's Cl bonded to P", "eV": {"r²SCAN": -4.81, "RPBE": -4.76, "PBEsol": -4.6}, "initial-state_part_in_r²SCAN_eV": -2.1, "final-state_part_in_r²SCAN_eV": -2.71}], "in_r²SCAN": {"bader_charge_without_and_with_the_hole_e": [-0.64, -0.03], "species'_gain_of_bader_electrons_with_the_hole": 0.5, "range_of_the_like_atoms'_initial-state_shifts_from_this_one_eV": [-0.04, 0.03], "correction_for_the_hole's_images_already_included_eV": -0.01}}, {"line": "Ti 2p3/2", "atom": "Ti3", "which_is": "surface Ti bonded to 8 Si, and to Cl and P of the species", "atoms_like_it_with_itself": 1, "bond_lengths_ang": {"Si": "2.66 to 3.08", "species Cl": [2.33], "species P": [2.88]}, "height_over_the_clean_face's_outermost_heavy_atom_ang": 0.1, "binding_energy_eV": {"r²SCAN": 454.32, "RPBE": 454.29, "PBEsol": 454.26}, "shifts": [{"from": "the substrate's own line", "eV": {"r²SCAN": 0.97, "RPBE": 0.9, "PBEsol": 0.9}, "initial-state_part_in_r²SCAN_eV": 1.33, "final-state_part_in_r²SCAN_eV": -0.36}], "in_r²SCAN": {"bader_charge_without_and_with_the_hole_e": [1.42, 1.03], "correction_for_the_hole's_images_already_included_eV": 0.0}}, {"line": "Si 2p3/2", "atom": "Si4", "which_is": "surface Si bonded to 2 Si and 4 Ti, and to P of the species", "atoms_like_it_with_itself": 2, "bond_lengths_ang": {"Si": [2.46, 2.49], "Ti": [2.55, 2.67, 2.69, 2.93], "species P": [2.22]}, "height_over_the_clean_face's_outermost_heavy_atom_ang": -0.1, "binding_energy_eV": {"r²SCAN": 99.35, "RPBE": 99.42, "PBEsol": 99.51}, "shifts": [{"from": "the substrate's own line", "eV": {"r²SCAN": 0.37, "RPBE": 0.34, "PBEsol": 0.35}, "initial-state_part_in_r²SCAN_eV": 0.36, "final-state_part_in_r²SCAN_eV": 0.01}], "in_r²SCAN": {"bader_charge_without_and_with_the_hole_e": [0.05, -0.92], "correction_for_the_hole's_images_already_included_eV": 0.0}}, {"line": "Ti 2p3/2", "atom": "Ti5", "which_is": "surface Ti bonded to 8 Si, and to Cl of the species", "atoms_like_it_with_itself": 2, "bond_lengths_ang": {"Si": "2.61 to 2.95", "species Cl": [2.25]}, "height_over_the_clean_face's_outermost_heavy_atom_ang": 0.1, "binding_energy_eV": {"r²SCAN": 454.24, "RPBE": 454.2, "PBEsol": 454.17}, "shifts": [{"from": "the substrate's own line", "eV": {"r²SCAN": 0.88, "RPBE": 0.81, "PBEsol": 0.81}, "initial-state_part_in_r²SCAN_eV": 1.1, "final-state_part_in_r²SCAN_eV": -0.22}], "in_r²SCAN": {"bader_charge_without_and_with_the_hole_e": [1.39, 0.99], "range_of_the_like_atoms'_initial-state_shifts_from_this_one_eV": [0.0, 0.09], "correction_for_the_hole's_images_already_included_eV": 0.0}}, {"line": "Ti 2p3/2", "atom": "Ti6", "which_is": "surface Ti bonded to 8 Si, and to P of the species", "atoms_like_it_with_itself": 1, "bond_lengths_ang": {"Si": "2.53 to 2.93", "species P": [2.63]}, "height_over_the_clean_face's_outermost_heavy_atom_ang": 0.0, "binding_energy_eV": {"r²SCAN": 453.84, "RPBE": 453.83, "PBEsol": 453.8}, "shifts": [{"from": "the substrate's own line", "eV": {"r²SCAN": 0.48, "RPBE": 0.44, "PBEsol": 0.44}, "initial-state_part_in_r²SCAN_eV": 0.77, "final-state_part_in_r²SCAN_eV": -0.29}], "in_r²SCAN": {"bader_charge_without_and_with_the_hole_e": [1.28, 0.88], "correction_for_the_hole's_images_already_included_eV": 0.0}}], "agreement_of_the_functionals": {"shifts_whose_sign_they_agree_on": 6, "shifts_whose_sign_they_disagree_on": 0, "their_mean_span": "0.14 eV, or 6% of the shifts' mean size"}, "clean_face's_top_atoms'_binding_energies_in_r²SCAN_eV": ["Si bonded to 2 Si and 4 Ti, 0.1 Å deep: 99.04", "Ti bonded to 8 Si, 0.1 Å deep: 453.74", "Ti bonded to 10 Si, 2.2 Å deep: 453.35", "Ti bonded to 10 Si, 2.1 Å deep: 453.68", "Si bonded to 2 Si and 5 Ti, 2.2 Å deep: 99.11"], "structure": {"about": "In Å, with z along the outward normal. The atoms with lines are numbered, and the rest of the species and the slab's nearest atoms follow.", "cell_ang": [[12.547, 0.0, 0.0], [-1.763, 12.492, 0.0], [0.0, 0.0, 19.0]], "atoms": ["P1 0.00 0.00 0.00", "Cl2 -2.97 1.65 0.78", "Ti3 -1.96 1.64 -1.32", "Si4 -1.28 -0.95 -1.54", "Ti5 -2.86 -3.09 -1.36", "Ti6 1.61 -1.44 -1.50", "Cl -2.91 -3.15 0.89", "Cl -7.38 -4.55 0.90", "Si 1.09 1.24 -1.48", "Ti -7.34 -4.56 -1.35", "Si -1.44 0.38 -3.60", "Si -3.76 -0.66 -1.58", "Si 1.17 -0.13 -3.62", "Ti -0.58 -2.27 -3.60", "Si 2.13 -2.74 -3.66", "Si 2.45 -3.88 -1.56", "Si -2.35 -4.37 -3.61", "Si -2.39 2.96 -3.59", "Si -3.28 -1.78 -3.66", "Si 4.28 -1.89 -1.48", "Si -0.24 3.75 -1.51", "Si 3.51 0.55 -1.46", "Si -4.54 -5.28 -1.60", "Si -1.92 -5.72 -1.51", "Si -0.11 -3.75 -1.56", "Si -2.85 4.32 -1.50", "Si -4.69 2.36 -1.58", "Si -5.71 -2.39 -1.58", "Ti -4.16 0.88 -3.59", "Ti -5.07 -3.82 -3.61", "Ti 3.92 -0.68 -3.68", "Ti 0.34 2.43 -3.63"]}, "run_times": ["the ground state of a slab in VASP, in PBEsol and then RPBE and then r²SCAN (100 atoms): 2,280 s on 16 vCPUs (Intel Xeon).", "a core hole of a slab in VASP, in PBEsol and then RPBE and then r²SCAN, 6 runs (100 atoms): 2,146 to 4,197 s each on 16 vCPUs (AMD EPYC, Intel Xeon)."]}